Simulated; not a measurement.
{"formula": "Cu2HfIn", "space_group": "Fm-3m", "property": "a calculation that gave no result", "of": {"calculation": "a search for hops in a learned potential", "settings": {"ion": "Cu", "by": "vacancy"}}, "method": {"name": "a search for hops in a learned potential, for the crystal as relaxed in r²SCAN", "program": "UPET 0.3.1, and the DFT code"}, "structure": {"cell": {"a": 6.349}, "sites": [["Cu", "8c", 0.25, 0.25, 0.25], ["Hf", "4a", 0, 0, 0], ["In", "4b", 0.5, 0.5, 0.5]], "relaxed_in": "r²SCAN", "starting_structure": "a calculated one from the Materials Project"}, "ground_state": {"method": "r²SCAN", "program": "dft", "energy_above_hull_meV_per_atom": 0, "magnetic_order": "none"}, "notes_on_the_results": {"notes": ["No barrier is given for Cu by vacancies, since the lowest path that was found between Cu's own sites needs a hop of 3.17 Å, while Hf's lie 2.75 Å from them, so that a cycle of jumps through those, which isn't tried, may be lower. So DFT had no sound path to calculate. The search ran in the learned potential PET-MAD, in a supercell of 64 atoms that repeats every 11.0 Å, with the crystal's lattice held. The vacancy and its saddles were then relaxed again in a cell of 256 atoms (18.0 Å), whose energies are given. Energies are counted from the vacancy's lowest form. The lowest hop is one of 3.17 Å along ⟨100⟩, with its saddle at 2.44 eV. Of 2 candidate hops, 1 was followed to a saddle. As the potential relaxes them, without DFT, the hops that it followed to a saddle cross the crystal in all three directions at 2.44 eV, which fails a check and may be far off. That figure doesn't count as a value. Every barrier, place, length and energy here, but the perfect crystal's, comes from structures that the learned potential relaxed and DFT didn't. Within one search, any second potential only recalculates the energies, with no atom moved, and its figures aren't given here."]}, "run_times": {"this_calculation": ["The learned potential PET-MAD, relaxations and nudged elastic bands for a vacancy's hops, then single points of the smaller cell in PET-OMat (63 atoms, at least 1 path, minima and saddles relaxed again with 255 atoms): 2.1 min on 16 vCPUs (AMD EPYC)."]}}